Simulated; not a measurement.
{"formula": "K3TmSi2O7", "space_group": "P6_3/mcm", "property": "band gap", "method": {"name": "HSE06, without phonons or spin–orbit coupling", "program": "our DFT code", "known_error": "In our tests on crystals other than halides to which it gave 4 to 6 eV, HSE06 missed 14 measured band gaps by 0.4 eV on average, nearly always too narrow, and 28 edges of absorption by as much, either way."}, "notes": ["Real 4f levels can lie within the gap, and absorb light below it.", "The remaining notes are on the crystal's structure and ground state.", "Tm is calculated as trivalent, with its 4f electrons held in the core, so their moment and levels are left out. Its PAW file is pslibrary's, regenerated with an added f projector that was set by agreement with VASP.", "Tm's empty 4f level may really lie below the conduction band, and narrow the gap."], "values": {"band_gap_eV": 5.4, "gap_type": "direct", "valence_top_at": "Γ", "conduction_bottom_at": "Γ", "least_direct_gap_eV": 5.4}, "structure": {"cell": {"a": 9.772, "c": 14.247}, "sites": [["K", "2b", 0, 0, 0], ["K", "4c", "1/3", "2/3", 0.25], ["K", "12k", 0.3321, 0, 0.0912], ["Tm", "2a", 0, 0, 0.25], ["Tm", "4d", "1/3", "2/3", 0], ["Si", "12k", 0.3423, 0, 0.6425], ["O", "6g", 0.5896, 0, 0.25], ["O", "12k", 0.1766, 0, 0.6488], ["O", "24l", 0.1565, 0.4786, 0.5907]], "relaxed_in": "r²SCAN", "starting_structure": "a measured one from the Crystallography Open Database"}, "ground_state": {"method": "r²SCAN", "program": "our DFT code", "energy_above_hull_meV_per_atom": 0, "band_gap_eV": 4.35, "magnetic_order_without_4f_moments": "none"}, "run_times": {"this_property": ["Our DFT code, HSE06 single point with band energies (78 atoms, 2×2×2 k-mesh, bands at 3 k-points): 12 min on 32 vCPUs (Intel Xeon)."]}}